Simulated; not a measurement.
{"formula": "Ca2ZnSb2", "space_group": "Cmc2_1", "property": "refractive index and optical absorption", "method": {"name": "r²SCAN+rVV10 by independent particles, moved to HSE06's gap, without excitons, local fields, phonons or spin–orbit coupling", "program": "dft", "known_error": "In our tests on 54 crystals with direct gaps over 1.2 eV, it missed the refractive index measured below the gap by 3% on average, while Abbe numbers were about a quarter too high, and absorption near the edge was often only half the measured."}, "notes": ["If p, d or f levels of Sb form a band edge, spin–orbit coupling mixes them, which can brighten a weak or forbidden transition, though not one that parity forbids, and can shrink the spread between polarisations.", "Coordinates of k are in the reciprocal axes of the conventional cell.", "The remaining notes are on the crystal's structure and ground state.", "With spin–orbit coupling a gap in r²SCAN+rVV10 is usually too narrow, so it needn't be nearer the real one than the gap without."], "caution": "Some of these results are doubtful; see the notes after them.", "values": {"refractive_index_at_long_wavelengths": 3.32, "electronic_permittivity": 11.0, "refractive_index_at_589_nm": 4.08, "refractive_index_at_589_nm_by_polarisation": {"along a": 4.19, "along b": 4.12, "along c": 3.93}, "birefringence_at_long_wavelengths": 0.096, "birefringence_at_589_nm": 0.268, "abbe_number": null, "onset_of_direct_absorption_at_1_per_μm_eV": 1.06, "onset_above_band_gap_eV": 0.39, "onset_of_direct_absorption_at_10_per_μm_eV": 2.29, "direct_absorption_at_589_nm_per_μm": 5.4, "efficiency_of_an_ideal_solar_cell_0.5_μm_thick_by_direct_absorption_percent": 15.3}, "structure": {"cell": {"a": 4.513, "b": 16.926, "c": 7.263}, "sites": [["Ca", "4a", 0, 0.02, 0], ["Ca", "4a", 0, 0.2028, 0.3053], ["Zn", "4a", 0, 0.4088, 0.159], ["Sb", "4a", 0, 0.1689, 0.7519], ["Sb", "4a", 0, 0.4319, 0.7804]], "relaxed_in": "r²SCAN+rVV10", "starting_structure": "a calculated one from the Open Quantum Materials Database"}, "ground_state": {"method": "r²SCAN+rVV10", "program": "dft", "energy_above_hull_meV_per_atom": 0, "magnetic_order": "none"}, "notes_on_the_results": {"notes": ["Every transition is moved up by 0.24 eV, which makes the least direct gap 1.00 eV, as in HSE06. The band gap in HSE06 is 0.68 eV, and without phonons nothing is absorbed between the two.", "The transition across r²SCAN+rVV10's least direct gap, at a point near k = (0, 0.33, 0), is weak: its Kane energy 2|p|²/m is 0.35 eV, as a mean over polarisations (0.00 along a, 0.11 along b and 0.94 along c). The first transition at that point whose mean Kane energy is 1 eV or more lies 1.27 eV higher.", "Some polarisation reaches 1 per μm at 1.01 eV, and at 1.29 eV all of them do, a spread of 0.27 eV. By axis, it is first reached at 1.29 eV along a, 1.20 eV along b and 1.01 eV along c.", "Up to 8 eV, the mean ε₂, smoothed, has a peak of 22 at 3.1 eV.", "Light of 589 nm lies above the direct gap, so the index there is the real part of a complex one, which we haven't tested and which can change fast with the wavelength. The mean index rises by 0.8419 from 656 to 486 nm, for an Abbe number of 3.7, which doesn't count, since the crystal absorbs at or near those wavelengths.", "Sunlight (AM1.5G) offers 61.1 mA/cm² above the band gap of 0.68 eV, of which a film 500 nm thick on a mirror, with no reflection at its front, absorbs 42.3 by direct transitions. With only the radiative loss of a perfect absorber with that gap, a film's efficiency would be 15.3%. With so indirect a gap a real film also absorbs with a phonon's help, as silicon does, and could be far more efficient.", "Spin–orbit coupling, which is left out, narrows the least direct gap by 0.18 eV, and may move the onsets by as much. The absorption at 589 nm could then be much stronger.", "The onsets share the error of HSE06's gap. In our tests on 27 semiconductors to which it gave under 1 eV, HSE06 missed the measured gap by 0.2 eV on average.", "The remaining notes are on the crystal's structure and ground state.", "In r²SCAN+rVV10, a gap as narrow as this crystal's is often half the real one, or less."]}, "run_times": {"this_property": ["HSE06 single point with band energies (10 atoms, 48 k-points, bands at 2 k-points): 34 s on 16 vCPUs (AMD EPYC).", "r²SCAN+rVV10 single point with independent-particle optics, 2 runs (10 atoms, 144 k-points): 53 s (1 k-point for the optics, 36 empty bands) and 12 min (70 empty bands) on 4 vCPUs (AMD EPYC).", "Together these used 62 vCPU-minutes."]}}